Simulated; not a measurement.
{"material": "amorphous B₀.₅Hf₀.₅O₁.₀₇N₀.₄₆ on GaN", "family": "amorphous insulators on GaN and silicon carbide", "design": {"channel": "GaN", "host": "Hf", "guest": "B", "share": 0.5, "nitrogen": 0.3}, "what": "one cell of amorphous B₀.₅Hf₀.₅O₁.₀₇N₀.₄₆", "formula": "Hf23B23N21O49", "method": "Quenched from the melt with the learned potential PET-MAD, which also gave the vibrations, and relaxed with its cell in r²SCAN (our DFT code). The gap with vibrations is from one snapshot, so its difference from the gap at rest is noisy. A gap is at Γ. It passes over one filled level for every 20 anions, and up to as many empty ones that are spread over fewer than ten atoms. The optical permittivity is from r²SCAN in VASP.", "check_against_measurements": {"summary": "Barriers for holes were compared with 18 photoemission values from three groups, mostly of simple oxides on GaN. A change of insulator within one group's values was 0.63 eV off, against 1.03 eV for predicting no change, but among the metal oxides alone it was hardly better than predicting no change. Barriers for electrons failed the same check (1.6 eV off, no better than no change), and oxynitrides, the interface's own dipole and the other properties are unchecked.", "properties": {"barrier for holes": {"bar": "missed, with an error in a change of 0.63 eV, where 0.5 was allowed and predicting no change gives 1.03", "least_change_taken_as_resolved": "0.65 eV"}}, "failed": {"barrier for electrons": "an error in a change of 1.63 eV, against a bar of 0.50 and 1.60 for predicting no change"}}, "known_limit": "Against 12 measured cases on GaN and SiC, ten of this method's conduction edges were within about 0.8 eV, as often high as low. MgO's was about 3 eV too low, and that of an oxide of Al and Ti 1.5 eV too high. So a change in the barrier for electrons between insulators was no better than predicting none.", "caveats": ["By our own rule, a cell is partly crystallised if its cations' strongest Bragg peak is over half a perfect crystal's. Glassy ones have 0.15 to 0.4 of it, and some lie between.", "The hybrid's gaps of these glasses can miss those of real films by about 2 eV either way. Silica's is 9.9 eV against a measured 8.9 (Afanas'ev and Stesmans, 2000), and MgO's barriers on GaN are 2.3 eV for holes and 0.1 for electrons, against a measured 1.2 and 2.8 (Supardan and colleagues, 2019)."], "quench_ps": 14.4, "partly_crystallised": false, "density_g_cm3": 5.918, "optical_permittivity_zz": 3.701, "gap_ev": {"r2scan": 3.527, "hse06": 4.394, "dielectric_dependent_pbe0": 5.321, "dielectric_dependent_pbe0_with_vibrations": 5.23}, "cations": {"B": {"anions_around": 3.0, "median_bond_angstrom": 1.413}, "Hf": {"anions_around": 6.304, "median_bond_angstrom": 2.161}}, "largest_force_left_ev_angstrom": 0.083, "structure_from_learned_potential": {"lattice_angstrom": [[11.497, 0.0, 0.0], [0.0, 11.497, 0.0], [0.0, 0.0, 11.497]], "sites_fractional": [["N", 0.3128, 0.2982, 0.309], ["O", 0.1989, 0.0143, 0.4631], ["O", 0.7467, 0.2175, 0.5568], ["N", 0.598, 0.3512, 0.4775], ["B", 0.5599, 0.6242, 0.8893], ["B", 0.254, 0.2896, 0.8338], ["B", 0.0623, 0.1474, 0.6559], ["B", 0.8949, 0.0608, 0.3234], ["N", 0.6021, 0.6187, 0.0135], ["Hf", 0.2734, 0.6803, 0.2391], ["O", 0.6462, 0.228, 0.978], ["Hf", 0.5917, 0.1662, 0.8236], ["Hf", 0.6993, 0.3996, 0.3254], ["O", 0.3372, 0.5376, 0.3263], ["B", 0.83, 0.5005, 0.5458], ["Hf", 0.0213, 0.4838, 0.3502], ["B", 0.3533, 0.1198, 0.8816], ["O", 0.2686, 0.0534, 0.8348], ["O", 0.1658, 0.6097, 0.8111], ["B", 0.6377, 0.2359, 0.5052], ["O", 0.2836, 0.3954, 0.5461], ["B", 0.7096, 0.3247, 0.0014], ["O", 0.453, 0.0821, 0.939], ["B", 0.1205, 0.7201, 0.7952], ["O", 0.3238, 0.9002, 0.6351], ["O", 0.0255, 0.3671, 0.0125], ["B", 0.3271, 0.3985, 0.6598], ["Hf", 0.8841, 0.2471, 0.4592], ["O", 0.0427, 0.7485, 0.7128], ["O", 0.5543, 0.9345, 0.0389], ["N", 0.2052, 0.7759, 0.089], ["O", 0.0473, 0.9078, 0.2455], ["O", 0.7921, 0.3678, 0.9242], ["B", 0.6612, 0.9408, 0.9874], ["O", 0.2732, 0.8513, 0.2945], ["O", 0.9977, 0.4157, 0.7553], ["N", 0.6845, 0.3906, 0.111], ["O", 0.7725, 0.1415, 0.7836], ["O", 0.6761, 0.0003, 0.8799], ["Hf", 0.096, 0.1967, 0.0623], ["Hf", 0.8941, 0.8985, 0.133], ["Hf", 0.0549, 0.9194, 0.415], ["O", 0.7352, 0.5734, 0.2759], ["Hf", 0.0172, 0.6902, 0.5483], ["N", 0.2359, 0.3795, 0.7482], ["O", 0.52, 0.5587, 0.51], ["O", 0.3713, 0.1664, 0.5066], ["N", 0.9934, 0.797, 0.0115], ["Hf", 0.7453, 0.5624, 0.1006], ["O", 0.0801, 0.5242, 0.5294], ["Hf", 0.4285, 0.4142, 0.4116], ["B", 0.1199, 0.7955, 0.0035], ["Hf", 0.6, 0.4666, 0.6556], ["O", 0.6375, 0.7186, 0.4458], ["N", 0.1436, 0.5482, 0.2114], ["O", 0.92, 0.8256, 0.4795], ["O", 0.1532, 0.7834, 0.4829], ["O", 0.6364, 0.3149, 0.7502], ["Hf", 0.2099, 0.1884, 0.4165], ["B", 0.5306, 0.6713, 0.4651], ["O", 0.8878, 0.9829, 0.8607], ["Hf", 0.2074, 0.9556, 0.1627], ["O", 0.847, 0.6213, 0.5476], ["B", 0.4819, 0.6473, 0.0332], ["O", 0.5784, 0.1356, 0.4774], ["O", 0.8498, 0.6398, 0.9885], ["N", 0.1842, 0.1338, 0.2349], ["O", 0.358, 0.2384, 0.8603], ["Hf", 0.1134, 0.4511, 0.8869], ["O", 0.2572, 0.4875, 0.9875], ["N", 0.7808, 0.4504, 0.6463], ["N", 0.8581, 0.4332, 0.4412], ["Hf", 0.0592, 0.9579, 0.8626], ["B", 0.0486, 0.5398, 0.1347], ["O", 0.5997, 0.578, 0.7899], ["O", 0.1553, 0.2617, 0.8934], ["B", 0.4553, 0.9971, 0.0268], ["O", 0.7538, 0.8962, 0.037], ["N", 0.392, 0.6276, 0.1187], ["O", 0.2481, 0.2872, 0.1081], ["O", 0.4299, 0.73, 0.4402], ["B", 0.9572, 0.6782, 0.0023], ["B", 0.5585, 0.3926, 0.1391], ["Hf", 0.3157, 0.0628, 0.6596], ["B", 0.9537, 0.365, 0.11], ["B", 0.854, 0.1907, 0.2115], ["B", 0.4673, 0.0984, 0.4677], ["N", 0.9434, 0.4728, 0.1738], ["N", 0.5238, 0.4168, 0.2575], ["N", 0.4466, 0.6806, 0.9097], ["Hf", 0.2842, 0.6616, 0.958], ["B", 0.789, 0.0382, 0.8403], ["O", 0.8231, 0.7937, 0.2409], ["N", 0.1636, 0.8036, 0.8804], ["Hf", 0.7988, 0.7064, 0.3857], ["N", 0.7957, 0.2503, 0.3046], ["N", 0.9534, 0.0747, 0.4225], ["O", 0.0653, 0.0446, 0.7088], ["O", 0.1683, 0.1896, 0.6109], ["N", 0.0941, 0.0244, 0.0207], ["B", 0.2585, 0.2356, 0.2172], ["Hf", 0.1037, 0.3749, 0.6158], ["O", 0.3613, 0.9856, 0.0925], ["O", 0.0474, 0.5902, 0.0181], ["O", 0.4433, 0.9898, 0.4319], ["Hf", 0.8225, 0.3236, 0.755], ["O", 0.0707, 0.3098, 0.4363], ["O", 0.472, 0.1003, 0.7126], ["Hf", 0.3422, 0.4422, 0.1553], ["Hf", 0.3289, 0.8644, 0.4661], ["O", 0.4725, 0.3822, 0.0586], ["O", 0.9726, 0.2288, 0.642], ["O", 0.4379, 0.4082, 0.6829], ["O", 0.9736, 0.6428, 0.3666], ["N", 0.9324, 0.2446, 0.1327], ["N", 0.8528, 0.0605, 0.2147]]}, "structure_after_r2scan": {"lattice_angstrom": [[11.268, 0.034, 0.152], [0.034, 11.672, 0.037], [0.152, 0.037, 11.591]], "sites_fractional": [["N", 0.2755, 0.3204, 0.3115], ["O", 0.2036, 0.0195, 0.4703], ["O", 0.7282, 0.1898, 0.5427], ["N", 0.6008, 0.3455, 0.467], ["B", 0.5512, 0.6061, 0.861], ["B", 0.2575, 0.2809, 0.8375], ["B", 0.0601, 0.1564, 0.6508], ["B", 0.9188, 0.0899, 0.3402], ["N", 0.5982, 0.5919, 0.9803], ["Hf", 0.2902, 0.6899, 0.2363], ["O", 0.643, 0.2186, 0.9666], ["Hf", 0.6062, 0.1568, 0.815], ["Hf", 0.6927, 0.4011, 0.3053], ["O", 0.3447, 0.5496, 0.3323], ["B", 0.8292, 0.5051, 0.5331], ["Hf", 0.0361, 0.497, 0.3547], ["B", 0.3772, 0.1107, 0.835], ["O", 0.2682, 0.0507, 0.8153], ["O", 0.1613, 0.6112, 0.8205], ["B", 0.6309, 0.2251, 0.4807], ["O", 0.2777, 0.41, 0.5565], ["B", 0.6974, 0.3134, 0.0037], ["O", 0.4658, 0.0627, 0.9124], ["B", 0.1098, 0.719, 0.8048], ["O", 0.2857, 0.8927, 0.6441], ["O", 0.0131, 0.3651, 0.003], ["B", 0.328, 0.3899, 0.6636], ["Hf", 0.8642, 0.2792, 0.4757], ["O", 0.0415, 0.7427, 0.7155], ["O", 0.571, 0.9501, 0.0407], ["N", 0.2143, 0.7879, 0.0941], ["O", 0.057, 0.914, 0.2656], ["O", 0.7764, 0.3805, 0.9338], ["B", 0.6828, 0.9582, 0.994], ["O", 0.3019, 0.8551, 0.2988], ["O", 0.9943, 0.425, 0.7658], ["N", 0.6706, 0.3639, 0.1152], ["O", 0.7975, 0.1508, 0.7914], ["O", 0.7039, 0.0031, 0.8792], ["Hf", 0.0946, 0.1917, 0.0608], ["Hf", 0.8981, 0.899, 0.1666], ["Hf", 0.0512, 0.9327, 0.4339], ["O", 0.7316, 0.5643, 0.2257], ["Hf", 0.0025, 0.7028, 0.5532], ["N", 0.2389, 0.3751, 0.7556], ["O", 0.4983, 0.5392, 0.5191], ["O", 0.3609, 0.1841, 0.4832], ["N", 0.9902, 0.7843, 0.0567], ["Hf", 0.7401, 0.529, 0.0547], ["O", 0.0709, 0.5344, 0.5367], ["Hf", 0.4151, 0.409, 0.4114], ["B", 0.1129, 0.8002, 0.0227], ["Hf", 0.5997, 0.4396, 0.6384], ["O", 0.6302, 0.6696, 0.4289], ["N", 0.157, 0.5598, 0.2151], ["O", 0.9234, 0.8475, 0.5087], ["O", 0.1498, 0.7877, 0.4794], ["O", 0.6506, 0.3089, 0.7494], ["Hf", 0.1814, 0.1932, 0.4116], ["B", 0.5208, 0.6474, 0.4741], ["O", 0.9233, 0.9991, 0.865], ["Hf", 0.2202, 0.9596, 0.1676], ["O", 0.8348, 0.6219, 0.5522], ["B", 0.4804, 0.6317, 0.0125], ["O", 0.5649, 0.1375, 0.4333], ["O", 0.8581, 0.6327, 0.9847], ["N", 0.1834, 0.1374, 0.234], ["O", 0.3614, 0.2297, 0.8617], ["Hf", 0.12, 0.4493, 0.8924], ["O", 0.2586, 0.4898, 0.9898], ["N", 0.8028, 0.4173, 0.617], ["N", 0.8409, 0.4658, 0.4136], ["Hf", 0.1032, 0.9755, 0.8584], ["B", 0.0633, 0.5382, 0.1398], ["O", 0.5929, 0.5628, 0.7607], ["O", 0.1527, 0.253, 0.8943], ["B", 0.4664, 0.0046, 0.0172], ["O", 0.7762, 0.9303, 0.0533], ["N", 0.3989, 0.6242, 0.1097], ["O", 0.2283, 0.3001, 0.1113], ["O", 0.4328, 0.7273, 0.4758], ["B", 0.96, 0.674, 0.0216], ["B", 0.5422, 0.3717, 0.1412], ["Hf", 0.297, 0.056, 0.6329], ["B", 0.9589, 0.3625, 0.112], ["B", 0.8573, 0.1949, 0.2218], ["B", 0.4541, 0.1069, 0.4652], ["N", 0.9702, 0.4611, 0.1832], ["N", 0.5077, 0.4044, 0.2567], ["N", 0.4394, 0.6661, 0.893], ["Hf", 0.2765, 0.6638, 0.9606], ["B", 0.8202, 0.047, 0.8456], ["O", 0.8095, 0.8007, 0.2682], ["N", 0.1436, 0.8015, 0.8936], ["Hf", 0.7915, 0.6618, 0.3602], ["N", 0.8011, 0.2607, 0.3116], ["N", 0.9835, 0.1133, 0.432], ["O", 0.074, 0.05, 0.6912], ["O", 0.1641, 0.2042, 0.6023], ["N", 0.1107, 0.0208, 0.0259], ["B", 0.2389, 0.2488, 0.2191], ["Hf", 0.1008, 0.3884, 0.6198], ["O", 0.3723, 0.0011, 0.0893], ["O", 0.057, 0.5887, 0.0262], ["O", 0.4294, 0.9962, 0.4982], ["Hf", 0.837, 0.3285, 0.7643], ["O", 0.0544, 0.333, 0.4477], ["O", 0.4498, 0.1084, 0.7208], ["Hf", 0.332, 0.446, 0.16], ["Hf", 0.322, 0.8533, 0.4795], ["O", 0.4564, 0.364, 0.0626], ["O", 0.9679, 0.2375, 0.651], ["O", 0.4434, 0.3712, 0.6726], ["O", 0.9768, 0.6548, 0.3708], ["N", 0.9294, 0.2442, 0.1324], ["N", 0.8679, 0.0688, 0.2396]]}, "run_times": ["r²SCAN and HSE06 on the channel's crystal in our DFT code (4 atoms): 11 s on 16 vCPUs (Intel Xeon).", "melt, quench and vibrations of the glass with PET-MAD, 6 runs (116 atoms): 1,076 to 1,955 s each on 4 vCPUs (Intel Xeon).", "r²SCAN relaxation of the glass in our DFT code, 6 runs (116 atoms): 226 to 968 s each on 16 vCPUs (AMD EPYC, Intel Xeon).", "levels of the glass in our DFT code, once with HSE06 and twice with dielectric-dependent PBE0, 6 runs (116 atoms): 600 to 938 s each on 16 vCPUs (Intel Xeon).", "melt and quench of the insulator on the channel with PET-MAD, 10 runs (297 atoms): 911 to 1,652 s each on 16 vCPUs (Intel Xeon).", "r²SCAN relaxation of the stack in our DFT code, 10 runs (387 atoms): 538 to 1,316 s each on 16 vCPUs (AMD EPYC, Intel Xeon)."]}